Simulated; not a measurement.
{"formula": "Th2O(AsO3)(AsO4)", "space_group": "Cm", "property": "effective masses", "method": {"name": "r²SCAN without spin–orbit coupling or phonons, as the bare bands' conductivity masses, averaged over each edge's carriers at 300 K", "program": "The DFT code and BoltzTraP2 26.3.1"}, "notes": ["A carrier's mass is the harmonic mean over directions.", "The distance to the next band is the least at one k-point, among the states within 0.1 eV of the edge.", "In reality an actinide's 5f bands are much changed by spin–orbit coupling and by correlation, which are left out, so the figures for any edge that is made of them are only a rough guide.", "Coordinates of k are in the reciprocal axes of the conventional cell.", "The remaining notes are on the crystal's structure and ground state.", "The gap in r²SCAN is typically 20 to 30% too narrow, by our tests."], "caution": "Some of these results are doubtful; see the notes after them.", "values": {"electron_mass_mₑ": 3.1, "electron_masses_by_direction_mₑ": {"along a": 2.4, "along b": 3.4, "normal to the ab plane": 3.8}, "electron_density_of_states_mass_mₑ": 6.2, "effective_density_of_conduction_states_at_300_K_per_cm3": 3.8e+20, "conduction_bottom_at": "near k = (0.63, 0, −0.75)", "distance_to_the_next_conduction_band_eV": 0.42, "hole_mass_mₑ": 3.6, "hole_masses_by_direction_mₑ": {"at 8° from the normal to the bc plane": 1.5, "at 8° from c": 9.7, "along b": 20}, "hole_density_of_states_mass_mₑ": 10, "effective_density_of_valence_states_at_300_K_per_cm3": 8.5e+20, "valence_top_at": "zone-boundary point k = (0.5, 0.5, 0)", "distance_to_the_next_valence_band_eV": 1.26}, "structure": {"cell": {"a": 9.202, "b": 7.294, "c": 6.777, "beta": 126.01}, "sites": [["Th", "2a", 0, 0, 0], ["Th", "2a", 0.4809, 0, 0.7128], ["As", "2a", 0.5022, 0, 0.2326], ["As", "2a", 0.9577, 0, 0.4836], ["O", "2a", 0.1444, 0, 0.4648], ["O", "2a", 0.3226, 0, 0.2459], ["O", "2a", 0.6642, 0, 0.5329], ["O", "2a", 0.763, 0, 0.9843], ["O", "4b", 0.016, 0.1787, 0.7055], ["O", "4b", 0.4949, 0.1747, 0.0626]], "relaxed_in": "r²SCAN", "starting_structure": "a calculated one from the Alexandria database"}, "ground_state": {"method": "r²SCAN", "program": "dft", "energy_above_hull_meV_per_atom": 58, "magnetic_order": "none"}, "notes_on_the_results": {"notes": ["HSE06 puts the conduction bottom at Γ, so the electrons' masses may differ from these."], "on_the_method": {"known_error": "We have no test on bands as narrow as its electrons' and holes', whose masses depend strongly on the functional, and whose real carriers often hop as small polarons."}}, "run_times": {"this_property": ["r²SCAN single point with band energies, 2 runs (12 atoms, 48 k-points): 11 s (bands at 1 k-point) and 30 s (bands at 88 k-points) on 4 vCPUs (Intel Xeon).", "r²SCAN single point with band energies, 4 runs (12 atoms, 48 k-points): from 18 s (bands at 265 k-points) to 28 s (bands at 320 k-points) on 16 vCPUs (Intel Xeon), summing to 92 s.", "BoltzTraP2, band interpolation and Boltzmann transport (12 atoms, 3 bands, 596 irreducible k-points): 7 s on 4 vCPUs (AMD EPYC).", "Together these used 28 vCPU-minutes."]}}